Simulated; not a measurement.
{"formula": "C15H10N4", "space_group": "P-1", "property": "relaxed structure and formation energy", "method": {"name": "r²SCAN+rVV10", "program": "dft", "known_error": "On molecular and organic crystals with hydrogen in our tests, none with a Hubbard U, it put 14 formation energies 0.1 eV per atom below their measured enthalpies, and made volumes 5% too small, on average. Its competing phases and elements may have used any of our builds. Put on one zero, their energies agreed within 0.13 meV per atom in nine of ten, but about one magnetic run in fifty ended in another state."}, "notes": ["The hull is built from a list of measured and predicted phases of these elements, in the same method. Most of those were relaxed by a learned potential and then loosely by DFT, which in a few left the potential's cell as it was.", "The formation energy leaves out zero-point energy, which matters with so much hydrogen.", "The cohesive energy is relative to free atoms, and not to free molecules.", "An organic compound can lie far above the hull and still keep, since its bonds change only over high barriers.", "The groups are judged by their atoms' distances, and leave out bonds to metals.", "A label such as C1 counts that element's sites, in the structure's order.", "The formation energy is relative to graphite, H₂ molecules and N₂ molecules.", "Our list of phases has no other structure of this formula, so none was compared."], "caution": "Some of these results are doubtful; see the notes after them.", "structure": {"cell": {"a": 6.847, "b": 6.924, "c": 13.984, "alpha": 81.61, "beta": 90.38, "gamma": 71.29}, "sites": [["C", "2i", -0.0217, 0.2743, 0.0976], ["C", "2i", 0.0562, 0.1993, 0.7611], ["C", "2i", 0.0568, 0.7366, 0.9871], ["C", "2i", 0.0284, 0.2814, 0.1917], ["C", "2i", 0.0821, 0.2118, 0.8568], ["C", "2i", 0.0872, 0.7523, 0.0828], ["C", "2i", 0.0013, 0.7853, 0.4391], ["C", "2i", 0.1292, 0.6914, 0.7405], ["C", "2i", 0.142, 0.7773, 0.2805], ["C", "2i", 0.2284, 0.2619, 0.2261], ["C", "2i", 0.269, 0.2758, 0.3231], ["C", "2i", 0.284, 0.7342, 0.1232], ["C", "2i", 0.3107, 0.7462, 0.2189], ["C", "2i", 0.3882, 0.2279, 0.1614], ["C", "2i", 0.3736, 0.7477, 0.4188], ["H", "2i", 0.129, 0.0715, 0.578], ["H", "2i", -0.0539, 0.6554, 0.4336], ["H", "2i", 0.1888, 0.1693, 0.7171], ["H", "2i", 0.058, 0.7712, 0.5133], ["H", "2i", 0.2339, 0.1911, 0.8881], ["H", "2i", 0.4128, 0.7089, 0.0767], ["H", "2i", 0.3615, 0.7603, 0.4951], ["H", "2i", 0.4633, 0.7267, 0.2485], ["H", "2i", 0.5231, 0.4061, 0.5885], ["H", "2i", 0.4403, 0.863, 0.3854], ["N", "2i", 0.1687, 0.7837, 0.3753], ["N", "2i", 0.2534, 0.6718, 0.6837], ["N", "2i", 0.297, 0.2867, 0.4038], ["N", "2i", 0.4876, 0.8019, 0.8956]], "relaxed_in": "r²SCAN+rVV10", "before_relaxation": {"source": "a measured one from the Crystallography Open Database", "space_group": "P-1", "cell": {"a": 7.014, "b": 7.085, "c": 14.149, "alpha": 77.79, "beta": 89.21, "gamma": 77.4}, "sites": [["C", "2i", 0.0046, 0.2646, 0.1], ["C", "2i", 0.0125, 0.2174, 0.7619], ["C", "2i", 0.035, 0.741, 0.9822], ["C", "2i", 0.0438, 0.2693, 0.1957], ["C", "2i", 0.061, 0.221, 0.8549], ["C", "2i", 0.0841, 0.7467, 0.0777], ["C", "2i", 0.0852, 0.7746, 0.4334], ["C", "2i", 0.1173, 0.7003, 0.7408], ["C", "2i", 0.1839, 0.7552, 0.2688], ["C", "2i", 0.2278, 0.2456, 0.2334], ["C", "2i", 0.2574, 0.2535, 0.3323], ["C", "2i", 0.2786, 0.7189, 0.1072], ["C", "2i", 0.3285, 0.7219, 0.1998], ["C", "2i", 0.3924, 0.2069, 0.174], ["C", "2i", 0.4352, 0.7315, 0.3912], ["H", "2i", 0.0173, 0.1076, 0.5874], ["H", "2i", 0.0297, 0.6582, 0.4425], ["H", "2i", 0.1122, 0.1962, 0.7177], ["H", "2i", 0.145, 0.7798, 0.494], ["H", "2i", 0.1931, 0.2016, 0.8736], ["H", "2i", 0.3775, 0.6977, 0.0627], ["H", "2i", 0.4414, 0.7433, 0.4581], ["H", "2i", 0.4611, 0.7014, 0.218], ["H", "2i", 0.4964, 0.4001, 0.6143], ["H", "2i", 0.4961, 0.8292, 0.3511], ["N", "2i", 0.2333, 0.7644, 0.3598], ["N", "2i", 0.2456, 0.6796, 0.6917], ["N", "2i", 0.2836, 0.2588, 0.4108], ["N", "2i", 0.476, 0.8255, 0.8717]]}}, "values": {"formation_energy_eV_per_atom": 0.196, "energy_above_hull_meV_per_atom": 367, "cohesive_energy_eV_per_atom": 5.26, "band_gap_eV": 0.99, "gap_is_direct": false, "least_direct_gap_eV": 1.02, "density_g_per_cm3": 1.32, "volume_Å3_per_atom": 10.69, "magnetic_order": "none", "covalent_groups_of_non_metals_per_formula_unit": {"C15H10N4": 1}, "dimensions_of_bonding": 0, "is_polar": false, "nearest_neighbours_Å": {"C–H": 1.08, "C–N": 1.16, "C–C": 1.22}, "neighbours": {"C1": "2 C at 1.22 and 1.37 Å (177° apart)", "C2, C5, C12 and C13": "1 H at 1.08 Å and 2 C at 1.37 to 1.42 Å (C–C–C 121°)", "C3": "2 C at 1.22 and 1.38 Å (178° apart)", "C4, C6 and C10": "3 C at 1.37 to 1.43 Å", "C7 and C15": "3 H at 1.08 to 1.09 Å and 1 N at 1.46 Å", "C8, C11 and C14": "1 N at 1.16 Å and 1 C at 1.41 to 1.43 Å (N–C–C 176 to 178°)", "C9": "1 N at 1.35 Å and 2 C at 1.42 Å", "H1, H2, H3, H4, H5, H6, H7, H8, H9 and H10": "1 C at 1.08 to 1.09 Å", "N1": "3 C (1 at 1.35 and 2 at 1.46 Å)", "N2, N3 and N4": "1 C at 1.16 Å"}, "lowest_mixture_of_other_formulas": [{"formula": "C", "share_of_atoms": 0.5}, {"formula": "NH3", "space_group": "P2_13", "share_of_atoms": 0.414, "formation_energy_eV_per_atom": -0.365, "structure_is_from": "the Materials Project"}, {"formula": "C3H6N6", "space_group": "P2_1/c", "share_of_atoms": 0.086, "formation_energy_eV_per_atom": -0.23}], "energy_above_that_mixture_meV_per_atom": 367}, "measured": ["Measured at 243 K: a = 7.014 Å, b = 7.085 Å, c = 14.149 Å, α = 77.79°, β = 89.21° and γ = 77.40° (Org. Biomol. Chem., 2003; COD 7150523). The relaxed volume is 7.5% smaller. In the measured cell, the relaxed fractional coordinates put the farthest atom 0.79 Å from its measured place. One C atom's nearest N in the measured crystal lies at 1.13 Å, and in the relaxed one those two lie 1.16 Å apart. Either the calculation or the measurement may be at fault, since published coordinates are often much less sure than the cell."], "notes_on_the_results": {"notes": ["DFT reaches this structure both by itself and after a learned potential has taken the relaxation's first steps. No distortion of lower symmetry was looked for, except any that an order of spins or orbitals brings, so the crystal may be unstable against one.", "The crystal's relaxation moved far from the starting structure.", "Its volume ends 7% smaller than in the measured structure from which it began. The calculation leaves out thermal and zero-point expansion.", "The strongest bonds, judged by their lengths, form separate C₁₅H₁₀N₄ groups, and the shortest contact between those is H–H at 2.50 Å. Between atoms other than H it is C–N at 3.10 Å.", "No moments survive from a start with parallel spins.", "The band gap is indirect, from a point near k = (−0.21, 0.17, 0.57) to a point near k = (0.22, 0.47, 0.34). The least direct gap lies at the zone-boundary point k = (0, 0.5, 0.5). Here k is in the reciprocal axes of the conventional cell.", "In our tests on crystals of molecules, so narrow a gap in r²SCAN+rVV10 was typically 25 to 40% narrower than HSE06's, which may itself be too narrow."]}, "run_times": {"relaxation_and_ground_state": ["The learned potential PET-MAD, first guess at the structure, which DFT may not use (58 atoms): 46 s on 4 vCPUs (AMD EPYC).", "r²SCAN+rVV10 single point, 2 runs (58 atoms, 18 k-points, spin-polarised): 15 to 22 s each on 16 vCPUs.", "r²SCAN+rVV10 relaxation, 6 runs (58 atoms): from 12 s (18 k-points, 2 steps) to 99 s (30 k-points, 17 steps) on 16 vCPUs (Intel Xeon), summing to 4.5 min.", "r²SCAN+rVV10 single point with band energies, 3 runs (58 atoms, 40 k-points): from 15 s (bands at 15 k-points) to 49 s (bands at 132 k-points) on 16 vCPUs (Intel Xeon), summing to 96 s.", "Together these used 1.9 vCPU-hours."]}}